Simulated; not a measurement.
{"material": "amorphous Si₇₆Zr₂₄ oxynitride with 76% N", "family": "silicate glasses and oxynitrides", "design": {"base": "Si", "second": "Zr", "second_percent": 24, "third": null, "third_percent": 0, "fourth": null, "fourth_percent": 0, "nitrogen": 76}, "nominal_atomic_percent": {"N": 44.97, "O": 14.2, "Si": 31.03, "Zr": 9.8}, "method": "One cell of this glass, which learned potentials quenched from the melt and DFT then relaxed. One cell's values scatter about the glass's. Springs kept the hot anions from pairing. So fast a quench leaves more disorder than a real glass has, and the composition may really crystallise or unmix. VASP then calculated the cells in r²SCAN+rVV10 at one k-point, without spin. A cell counts as relaxed if no force is over 0.15 eV/Å. A learned potential proposes how the ions follow a strain or a field, and directions in which it slides are pinned. That can leave one cell's modulus a fifth too high. The moduli are Voigt's averages, an upper bound. Neighbours are counted within 1.32 times the cation's usual distance to its three nearest anions, and their means are over the cations. The mean bond length averages each kind of bond's median. The formation energy is from the elements' crystals and molecules, whose runs had their own cutoff and k-meshes, with no correction. The electrons' responses are plain r²SCAN's. The spectrum is of independent electrons on a finer mesh, with the empty bands raised by HSE06's shift. Tauc's line is fitted where α is 30,000 to 200,000 per cm, and no gap is given where it ends well below the cells' lowest transitions. The index is at 633 nm, from ε∞ in a finite field, with that spectrum's dispersion.", "check_against_measurements": {"summary": "Against measurements on dense films and bulk glasses of oxides and oxynitrides, this method's mean error, and its root-mean-square error in a change, were: density 1% low and 5% (45 cases); Young's modulus 18% low and 21% (29 cases); index 1% high and 3% (34 cases); dielectric constant κ 3% low and 37% (76 cases); Tauc gap 13% low and 23% (31 cases, and 1 with no value). Over amorphous materials of all sorts, they were 1% high and 2% for 50 bond lengths, and 1% high and 13% for 53 coordination numbers. No formation energy or thermal conductivity was compared.", "properties": {"density": {"bar": "met", "least_change_taken_as_resolved": "12%"}, "Young's modulus": {"bar": "missed, with an error in a change of 21% (23% among films), against a bar of 11% and 64% for predicting no change", "least_change_taken_as_resolved": "26%"}, "refractive index": {"bar": "missed, with an error in a change of 4.1% among films, against a bar of 3.5% and 19% for predicting no change", "least_change_taken_as_resolved": "7%"}, "dielectric constant κ": {"bar": "missed, with an error in a change of 37% (45% among films), against a bar of 15% and 90% for predicting no change", "least_change_taken_as_resolved": "45%"}, "Tauc gap": {"bar": "missed, with an error in a change of 23%, against a bar of 9% and 39% for predicting no change", "least_change_taken_as_resolved": "26%"}, "mean bond length": {"bar": "missed, with an error in a change of 2.7% among films, against a bar of 2% and 22% for predicting no change", "least_change_taken_as_resolved": "4%"}, "mean coordination number": {"bar": "missed, with an error in a change of 13% (15% among films), against a bar of 10% and 69% for predicting no change", "least_change_taken_as_resolved": "17%"}}}, "atoms_in_the_cell": {"N": 44, "O": 14, "Si": 30, "Zr": 10}, "density_g_per_cm3": 3.706, "youngs_modulus_gpa": 183.83, "mean_coordination": 4.625, "mean_bond_length_angstrom": 1.899, "formation_energy_ev_per_atom": -1.644, "static_dielectric_constant": 12.355, "refractive_index": 2.163, "tauc_gap_ev": 3.524, "bulk_modulus_gpa": 136.044, "shear_modulus_gpa": 72.102, "electronic_dielectric_constant": 4.464, "hse06_gap_between_levels_at_gamma_ev": 3.518, "failures": [], "structure_from_the_learned_potential": {"cubic_cell_side_angstrom": 10.551, "positions_angstrom": {"N": [[5.046, 9.266, 0.701], [8.64, 10.227, 3.689], [9.093, 10.068, 8.952], [9.073, 5.411, 5.761], [6.727, 7.753, 9.436], [2.227, 8.46, 0.596], [2.686, 10.346, 6.334], [4.529, 1.795, 9.849], [4.287, 1.4, 4.6], [0.044, 6.832, 0.052], [2.095, 0.71, 0.655], [5.557, 3.613, 6.741], [0.004, 9.523, 5.381], [5.87, 5.716, 4.635], [6.32, 9.008, 3.19], [7.866, 5.494, 10.262], [5.25, 9.41, 6.143], [0.856, 6.803, 6.699], [5.817, 4.957, 1.773], [1.09, 9.069, 8.52], [6.412, 6.101, 7.431], [2.545, 5.491, 2.198], [10.304, 4.114, 10.133], [1.8, 2.691, 3.309], [7.744, 9.863, 0.887], [0.157, 5.053, 3.446], [9.272, 6.198, 8.137], [4.155, 7.123, 9.636], [3.754, 9.707, 8.899], [2.414, 7.369, 4.553], [0.576, 4.067, 7.461], [0.846, 9.354, 2.846], [3.72, 5.63, 6.151], [7.742, 1.851, 7.661], [4.871, 1.296, 7.343], [3.329, 3.38, 0.941], [10.26, 2.678, 5.002], [5.563, 4.645, 9.72], [6.853, 1.199, 5.281], [0.065, 9.646, 0.35], [6.36, 10.197, 8.955], [9.691, 7.424, 3.565], [0.084, 1.277, 7.242], [2.0, 2.385, 9.188]], "O": [[3.181, 7.88, 7.213], [9.929, 2.828, 2.162], [7.8, 3.12, 0.695], [6.396, 3.262, 3.765], [2.323, 2.705, 6.003], [9.617, 1.425, 0.02], [6.418, 1.012, 2.576], [4.443, 7.248, 2.288], [3.796, 3.88, 3.799], [8.092, 5.219, 3.201], [8.221, 10.005, 6.724], [3.615, 9.62, 3.049], [8.043, 7.759, 6.225], [2.599, 4.833, 9.243]], "Si": [[7.342, 10.204, 2.534], [1.466, 9.903, 1.34], [2.575, 9.328, 7.684], [9.128, 10.337, 0.058], [0.791, 8.266, 10.127], [2.738, 3.81, 2.394], [4.294, 0.325, 6.038], [4.854, 8.819, 2.362], [9.319, 5.824, 4.078], [6.583, 6.05, 9.255], [9.428, 2.971, 0.624], [3.739, 8.594, 10.327], [3.005, 1.977, 0.087], [7.809, 0.262, 8.147], [6.537, 4.815, 3.331], [9.507, 5.718, 9.849], [1.219, 3.909, 9.098], [5.944, 1.746, 3.954], [8.058, 6.262, 6.862], [6.776, 4.383, 0.49], [2.465, 6.76, 6.215], [3.031, 2.59, 4.548], [0.694, 2.659, 6.448], [4.872, 0.512, 8.866], [5.376, 5.198, 6.199], [10.392, 5.507, 6.942], [0.203, 3.327, 3.493], [6.368, 2.112, 6.731], [6.542, 9.16, 10.378], [9.954, 9.09, 3.806]], "Zr": [[0.655, 0.689, 9.127], [2.207, 9.366, 4.455], [6.963, 9.21, 5.155], [0.869, 6.78, 2.384], [4.186, 3.375, 8.452], [9.116, 1.044, 5.59], [3.979, 5.56, 0.484], [5.285, 8.138, 7.922], [9.977, 8.677, 7.118], [3.892, 6.048, 3.867]]}}, "structure_relaxed_by_dft": {"cubic_cell_side_angstrom": 10.516, "positions_angstrom": {"N": [[5.143, 9.183, 0.655], [8.667, 10.249, 3.628], [9.169, 10.09, 8.921], [8.965, 5.51, 5.779], [6.854, 7.837, 9.28], [2.343, 8.282, 0.455], [2.708, 10.271, 6.344], [4.449, 1.784, 9.769], [4.244, 1.38, 4.57], [10.488, 6.816, 0.076], [2.185, 0.614, 0.606], [5.532, 3.573, 6.692], [0.058, 9.496, 5.317], [5.79, 5.7, 4.627], [6.33, 9.009, 3.145], [7.64, 5.55, 10.266], [5.265, 9.426, 6.025], [0.839, 6.802, 6.695], [5.718, 4.871, 1.78], [1.156, 8.996, 8.454], [6.254, 6.051, 7.465], [2.46, 5.459, 2.223], [10.142, 4.149, 10.153], [1.715, 2.671, 3.354], [7.814, 9.84, 0.872], [0.1, 5.079, 3.461], [9.173, 6.227, 8.154], [4.53, 6.93, 9.639], [3.912, 9.559, 8.826], [2.493, 7.404, 4.632], [0.522, 4.104, 7.497], [0.895, 9.179, 2.768], [3.608, 5.465, 6.156], [7.821, 1.886, 7.513], [4.897, 1.287, 7.311], [3.262, 3.325, 1.003], [10.195, 2.767, 5.058], [5.437, 4.483, 9.697], [6.838, 1.164, 5.223], [0.184, 9.573, 0.309], [6.46, 10.301, 8.929], [9.586, 7.432, 3.553], [0.116, 1.27, 7.211], [1.927, 2.446, 9.217]], "O": [[3.287, 7.758, 7.248], [9.796, 2.855, 2.214], [7.71, 3.065, 0.645], [6.364, 3.25, 3.789], [2.311, 2.693, 6.039], [9.676, 1.422, 0.092], [6.397, 1.033, 2.518], [4.422, 7.214, 2.292], [3.737, 3.852, 3.805], [8.009, 5.229, 3.188], [8.29, 9.987, 6.689], [3.581, 9.591, 2.897], [7.714, 7.769, 6.322], [2.462, 4.933, 9.364]], "Si": [[7.355, 10.208, 2.482], [1.615, 9.754, 1.297], [2.665, 9.221, 7.663], [9.216, 10.295, 0.076], [0.833, 8.172, 10.036], [2.656, 3.775, 2.437], [4.291, 0.341, 6.011], [4.881, 8.779, 2.31], [9.217, 5.849, 4.081], [6.219, 6.157, 9.356], [9.342, 2.964, 0.652], [3.92, 8.431, 10.226], [2.969, 1.967, 0.092], [7.899, 0.329, 8.104], [6.461, 4.797, 3.32], [9.302, 5.749, 9.868], [1.126, 3.963, 9.155], [5.908, 1.731, 3.913], [7.911, 6.257, 6.929], [6.659, 4.315, 0.462], [2.464, 6.698, 6.245], [2.981, 2.568, 4.563], [0.678, 2.706, 6.49], [4.915, 0.506, 8.842], [5.293, 5.161, 6.186], [10.29, 5.54, 6.961], [0.135, 3.359, 3.525], [6.382, 2.104, 6.666], [6.641, 9.174, 10.282], [9.952, 9.073, 3.747]], "Zr": [[0.71, 0.679, 9.085], [2.25, 9.369, 4.417], [7.007, 9.259, 5.079], [0.781, 6.75, 2.325], [4.152, 3.336, 8.365], [9.122, 1.08, 5.541], [3.88, 5.433, 0.515], [5.509, 8.172, 7.711], [10.002, 8.66, 7.087], [3.842, 6.028, 3.857]]}}, "run_times": ["melt and quench on the learned potential PET-MAD-S 1.6 (with VASP's single points, to correct its pressure), 6 runs (98 atoms): 4,776 to 6,876 s each on 4 vCPUs (AMD EPYC, Intel Xeon).", "r²SCAN+rVV10 relaxation in VASP, 6 runs (98 atoms): 197 to 542 s each on 16 vCPUs (AMD EPYC, Intel Xeon).", "r²SCAN response to a field in VASP, 4 runs (98 atoms): 767 to 1,526 s each on 16 vCPUs (AMD EPYC, Intel Xeon).", "r²SCAN+rVV10 force constants in VASP, 4 runs (98 atoms): 515 to 643 s each on 16 vCPUs (AMD EPYC).", "r²SCAN+rVV10 elastic constants in VASP, 6 runs (98 atoms): 621 to 1,432 s each on 16 vCPUs (AMD EPYC, Intel Xeon).", "HSE06 levels in VASP, 4 runs (98 atoms): 146 to 770 s each on 16 vCPUs (AMD EPYC, Intel Xeon).", "r²SCAN optical spectrum in VASP, 4 runs (98 atoms): 420 to 660 s each on 16 vCPUs (AMD EPYC, Intel Xeon)."]}